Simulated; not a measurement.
{"formula": "Mg2Pd3Ga", "space_group": "Cmmm", "property": "electric field gradients and quadrupole couplings", "method": {"name": "r²SCAN", "program": "our DFT code", "known_error": "In our tests on 74 crystals, 83 quadrupole couplings of various elements lay typically 10% from the measured ones, and within 25% four times in five, though small ones can be far off."}, "notes": ["The gradients are for atoms at rest. Vzz is the tensor's principal value of largest size. A coupling is the size of eQVzz/h, for the isotope's tabulated quadrupole moment Q (Stone, IAEA, INDC(NDS)-0833, 2021). A site's number counts its element's sites in the structure's order."], "caution": "Some of these results are doubtful; see the notes after them.", "structure": {"cell": {"a": 4.42, "b": 13.273, "c": 6.239}, "sites": [["Mg", "2a", 0, 0, 0], ["Mg", "2d", 0, 0, 0.5], ["Mg", "4i", 0, 0.3339, 0], ["Pd", "4l", 0, 0.5, 0.2564], ["Pd", "8n", 0, 0.1721, 0.2661], ["Ga", "4j", 0, 0.3392, 0.5]], "relaxed_in": "r²SCAN", "starting_structure": "a calculated one from the Alexandria database"}, "values": {"sites": {"Mg1": {"Vzz_1e21_V_per_m2": -0.31, "asymmetry": 0.75, "isotope": "25Mg", "quadrupole_coupling_size_MHz": 1.5, "highest_NQR_line_MHz": 0.414}, "Mg2": {"Vzz_1e21_V_per_m2": -0.2, "asymmetry": 0.64, "isotope": "25Mg", "quadrupole_coupling_size_MHz": 0.966, "highest_NQR_line_MHz": 0.272}, "Mg3": {"Vzz_1e21_V_per_m2": 0.35, "asymmetry": 0.88, "isotope": "25Mg", "quadrupole_coupling_size_MHz": 1.67, "highest_NQR_line_MHz": 0.45}, "Pd1": {"Vzz_1e21_V_per_m2": 2.14, "asymmetry": 0.18, "isotope": "105Pd", "quadrupole_coupling_size_MHz": 34.2, "highest_NQR_line_MHz": 10.2}, "Pd2": {"Vzz_1e21_V_per_m2": 0.88, "asymmetry": 0.86, "isotope": "105Pd", "quadrupole_coupling_size_MHz": 14.0, "highest_NQR_line_MHz": 3.79}, "Ga": {"Vzz_1e21_V_per_m2": -0.55, "asymmetry": 0.02, "Vzz_axis": "along c", "isotope": "69Ga", "quadrupole_coupling_size_MHz": 2.27, "highest_NQR_line_MHz": 1.13}}}, "ground_state": {"method": "r²SCAN", "program": "our DFT code", "energy_above_hull_meV_per_atom": 6, "magnetic_order": "none"}, "notes_on_the_results": {"notes": ["At Ga, a coarser mesh of k-points changes the gradient by 13%.", "By Löwdin's projections, Ga's p orbital along the axis of Vzz holds 0.93 electrons, and the two across it 0.85 each on average. These counts move charge from anions to cations, so they compare only between sites with like neighbours, and to about 0.03 electron. In our tests an imbalance of under 0.2 electron followed the gradient poorly.", "The gradient at Pd1 and Pd2 is what is left of large parts that cancel. In our repeats of gradients over 0.3 × 10²¹ V/m² that passed our other checks, our DFT code's and VASP's sizes differed by over a quarter at 3 of 36 sites of Pd and 12 of 55 of Pt.", "At Mg1, Mg2, Mg3, Pd1 and Pd2, a coarser mesh of k-points may change the gradient by up to a quarter, or by 0.04 × 10²¹ V/m² where it is small.", "Where the asymmetry is near 1, Vzz's sign and axis say little.", "The remaining notes are on the crystal's structure and ground state.", "The crystal lies 6 meV per atom above another structure of this formula, one built by analogy with a form of Mg₂Pd₃Cu, in space group P-3m1."]}, "run_times": {"this_property": ["Our DFT code, r²SCAN single point with electric field gradients (12 atoms, 1,050 k-points): 18 s on 16 vCPUs (AMD EPYC).", "Our DFT code, r²SCAN single point with electric field gradients (12 atoms, 480 k-points): 40 s on 4 vCPUs (AMD EPYC).", "Our DFT code, r²SCAN single point (12 atoms, 480 k-points): 54 s on 4 vCPUs (AMD EPYC).", "Together these used 11 vCPU-minutes."]}}